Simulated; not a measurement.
{"formula": "CsNi(SCN)3", "space_group": "P2_1/c", "property": "magnetic ordering temperature, exchange couplings and magnons", "method": {"name": "r²SCAN fit to collinear orders' energies, with a classical Monte Carlo", "program": "The DFT code and UppASD 6.0.2", "known_error": "On insulators in our tests, it came within a quarter of the measured ordering temperature for 8 of 17, and was mostly too high."}, "notes": ["These values belong to the calculated collinear order, which may well not be the real one, and another order would have others.", "The couplings are from the energies of collinear orders, with the relaxed crystal held. 12 runs were made, in cells of up to 88 atoms. The k-meshes have 6 to 12 points.", "The Curie–Weiss temperature is much rougher than an ordering temperature, and can have the wrong sign where couplings compete.", "A coupling's neighbours are the number of such pairs that an atom of its first site has, on average.", "With the same couplings, quantum spins S would have mean-field and Curie–Weiss temperatures (S + 1)/S times as large as these classical ones.", "For Cr, Mn, Fe and Ni, r²SCAN's couplings are about 1.2 to 2.2 times too strong (judging by Alaei et al., arXiv:2504.15764). Classical spins order too low, which partly hides that in the temperature.", "An element's sites are numbered as they come in the structure.", "The remaining notes are on the crystal's structure and ground state.", "r²SCAN can choose the wrong magnetic order, or give one to a crystal that really has none."], "caution": "Some of these results are doubtful; see the notes after them.", "values": {"neel_temperature_K": 3.5, "mean_field_temperature_K": 16, "curie_weiss_temperature_K": 13, "model_keeps_the_order": true, "magnon_bandwidth_meV": 8.2, "fastest_magnon_speed_km_per_s": 0.92, "mean_spins_with_what_they_induce_μB": {"Ni1": 2.0, "Ni2": 2.0}, "chief_couplings": [{"pair": "Ni1–Ni1", "distance_Å": 5.55, "neighbours": 2, "spins": "parallel", "J_meV": 1.99}, {"pair": "Ni2–Ni2", "distance_Å": 5.55, "neighbours": 2, "spins": "parallel", "J_meV": 1.69}, {"pair": "Ni1–Ni2", "distance_Å": 6.31, "neighbours": 2, "spins": "opposed", "J_meV": -0.12}]}, "structure": {"cell": {"a": 5.548, "b": 13.429, "c": 13.211, "beta": 108.23}, "sites": [["Cs", "4e", 0.0643, 0.2237, 0.2158], ["Ni", "2a", 0, 0, 0], ["Ni", "2d", 0.5, 0, 0.5], ["C", "4e", 0.0324, 0.594, 0.0707], ["C", "4e", 0.3171, 0.5479, 0.7363], ["C", "4e", 0.4795, 0.6164, 0.4928], ["N", "4e", 0.164, 0.0602, 0.4315], ["N", "4e", 0.1944, 0.5086, 0.6582], ["N", "4e", 0.2725, 0.5859, 0.4736], ["S", "4e", 0.2317, 0.1587, 0.981], ["S", "4e", 0.3029, 0.6429, 0.0731], ["S", "4e", 0.4864, 0.6066, 0.8435]], "relaxed_in": "r²SCAN", "starting_structure": "a measured one from the Crystallography Open Database"}, "ground_state": {"method": "r²SCAN", "program": "dft", "energy_above_hull_meV_per_atom": 197, "magnetic_order": "antiferromagnetic", "kind_of_order_is_decided_in_this_method": false}, "notes_on_the_results": {"notes": ["They are fitted to E = −Σ J e·e over pairs of unit vectors, so a positive J favours parallel spins. There are 6 couplings, out to 7.9 Å, which take in those of longer bonds. Of the couplings, 3 are too small to tell from none, and taken as none. The fit misses the energies by 0.13 meV per spin, where those energies span 4.2 meV per spin. So large a misfit could hide weak couplings that matter, so the results are rough.", "All of one atom's couplings add up to: Ni1 +4.23, Ni2 +3.63 meV. In such a sum each counts as positive where it favours this order. In the model, parallel spins lie 0.25 meV per spin above this order, with the structure held.", "In the model this order is stable against every small turn, so no spiral, canting or other order lies lower.", "In one direction its order has next to no stiffness, since its layers or chains are hardly coupled or since couplings cancel, and a lone layer or chain of such spins never quite orders. So the Monte Carlo's figure is only an estimate: the temperature at which the order spreads across the finite sample that was simulated, or across one of its layers. Whether and where the real crystal orders would depend on its anisotropy and on quantum fluctuations, which are left out.", "The magnons are from linear spin-wave theory without anisotropy. The lowest branch's long waves travel at up to 0.81 km/s. Another branch, with little or no gap, reaches 0.92 km/s, by the same theory in our own scripts. The second is taken as the magnons' speed.", "The remaining notes are on the crystal's structure and ground state.", "The magnetic order is undecided, since the lowest states are too close to rank with confidence.", "The gap depends on the order: in r²SCAN and on the same k-points, another state, with a net moment of 2.0 μB per formula unit, has a gap that is 0.10 eV narrower.", "Without a U, the gap in r²SCAN of a compound with moments on an open d shell can be several times too narrow."]}, "run_times": {"this_property": ["r²SCAN single point, 12 runs (spin-polarised): from 15 s (44 atoms, 12 k-points) to 68 s (88 atoms, 6 k-points) on 16 vCPUs (AMD EPYC), summing to 6.2 min.", "UppASD, classical Heisenberg Monte Carlo temperature scan with the model's ground state and spin waves (4 spins and 8 couplings per cell, supercells of some thousands of spins): 29 s on 16 vCPUs (AMD EPYC).", "Together these used 1.8 vCPU-hours."]}}